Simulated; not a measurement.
{"reaction": "GeCl3(NSi2H6) → GeCl3 + NSi2H6", "what": "Loss of NSi2H6 from trichloro(disilylamino)germane as a radical, in the gas", "ligands": {"NSi2H6": "disilylamido"}, "about": "Each species is calculated as one uncharged molecule in vacuum, in its lowest form found, whatever its form in a real solid, liquid or vapour. Molecules are chosen to fill series, and some have never been made.", "series": ["Loss of NSi2H6 from MCl3(NSi2H6) as a radical, in the gas", "Loss of X from GeCl3X as a radical, in the gas"], "method": {"program": "The DFT code, in Gaussian basis sets, with all electrons and scalar relativity (X2C).", "structures": "Shapes, conformers and spins were searched with the learned potential OrbMol-v2. The lowest few of each spin were then relaxed in PBE0-D3(BJ), which also gave the harmonic vibrations. That used x2c-TZVPPall on C and H, and the energies' basis on other atoms.", "energies": "Single points on those structures, each with a search for lower electronic states, in x2c-TZVPPall (quadruple zeta from K on) with added diffuse functions, and with no counterpoise correction. Open shells are unrestricted, and so is a singlet where that lowers it. Each species has the spin that is lowest in ωB97M-V, which is the main method. ωB97M(2) is a double hybrid.", "CCSD(T)": "On restricted Hartree–Fock orbitals, in x2c-TZVPPall, plus MP2's change on going to x2c-QZVPPall with added diffuse functions. Hf to Hg instead have cc-pwCVTZ-PP and cc-pwCVQZ-PP, with core potentials. The valence is correlated, with any shells just under it, and the rest is frozen. It isn't extrapolated to a complete basis.", "thermal_terms": "An ideal gas at 1 bar, of rigid rotors with PBE0-D3(BJ)'s unscaled harmonic vibrations. The entropy of modes under about 100 cm⁻¹ is damped by Grimme's formula. Only one conformer counts, so entropies and free energies of floppy molecules are rough. All the methods share these terms, and the spin–orbit shift.", "charges_and_bond_orders": "Intrinsic charges and spin populations come from the DFT code's own form of intrinsic atomic orbitals, and bond orders are Wiberg–Mayer indices in similar orbitals.", "spin_orbit_coupling": "Only degenerate radicals' first-order lowering is counted, from their PBE0 orbitals, or for a free atom from the DFT code's built-in PBE atom."}, "check_against_measurements": "This reaction counts as unchecked, as the check had too few cases like it. On 36 measured main-group bond enthalpies (nearly all to H, halogens or alkyls, and none of them to Ga or In), ωB97M-V is off by a mean of 10 kJ/mol (3.1%), and passes the marks that were set beforehand.", "check_of_the_search": "Of 139 random reactions that were searched again, with 2.5 times the effort and other random starts, 0 of 263 species and 2 of 32 saddles came out over 4 kJ/mol lower. The largest fall in a barrier was 41 kJ/mol (13%). The reaction enthalpies moved by a mean of 0.1 kJ/mol (0.04%). That leaves out 1 whose repeat hadn't ended.", "products_less_reactants": {"enthalpy_at_298_K_kJ_per_mol": {"ωB97M-V": 372.0, "PBE0-D3(BJ)": 358.9, "r²SCAN-D4": 340.0, "ωB97M(2)": 389.7, "CCSD(T)": 391.0}, "agreement": "The 5 values agree on its sign. They span 51 kJ/mol, or 14% of ωB97M-V's.", "its_parts_kJ_per_mol": {"ωB97M-V electronic energy": 382.8, "spin–orbit shift": 0.0, "PBE0-D3(BJ) zero-point energy": -13.1, "heating to 298 K": 2.3}, "PBE0-D3(BJ)_entropy_at_298_K_J_per_mol_K": 207, "ωB97M-V_Gibbs_energy_at_1_bar_kJ_per_mol": {"298 K": 310, "500 K": 268, "700 K": 227}, "D3(BJ)_dispersion's_part_of_PBE0's_value_kJ_per_mol": 20.9}, "the_broken_bond_in_PBE0-D3(BJ)": {"ligand": "NSi2H6", "distances_Å": {"Ge–N": 1.796}, "bond_order": 0.88, "relaxed_force_constant_N_per_m": 381, "ligand's_intrinsic_charge_e": -0.28, "ligand's_Bader_charge_e": -0.48, "electronic_energy_to_part_the_unrelaxed_fragments_kJ_per_mol": 383, "their_relaxation_afterwards_kJ_per_mol": {"the rest": -1, "the ligand": -13}}, "ceilings_on_the_rate": {"method": "A rough ceiling, as no path was searched: the equilibrium constant, times the rate at which the two products would rejoin if every collision of hard spheres 5 Å across did so, and at most kT/h. A barrier to rejoining, a change of spin or the need to line up makes the real rate lower, perhaps by powers of ten. It's the forward rate alone, in the high-pressure limit, so a small molecule at a reactor's pressure can be far slower, and a surface far faster. The rates aren't checked against measurements, and an error of 10 kJ/mol changes one 8-fold at 300 °C. The methods share their entropies, whose error can be tenfold too, and isn't in the spread.", "200 °C": {"log10_of_the_rate_per_s": {"ωB97M-V": -20.5, "PBE0-D3(BJ)": -19.1, "r²SCAN-D4": -17.0, "ωB97M(2)": -22.5, "CCSD(T)": -22.6}, "spread_across_methods_in_powers_of_ten": 5.6, "in_ωB97M-V": {"set_by": "the products' parting", "ΔH_kJ_per_mol": 370, "log10_of_the_prefactor_of_exp(−ΔH/RT)_per_s": 20.4}}, "300 °C": {"log10_of_the_rate_per_s": {"ωB97M-V": -13.4, "PBE0-D3(BJ)": -12.2, "r²SCAN-D4": -10.5, "ωB97M(2)": -15.0, "CCSD(T)": -15.1}, "spread_across_methods_in_powers_of_ten": 4.6, "in_ωB97M-V": {"set_by": "the products' parting", "ΔH_kJ_per_mol": 369, "log10_of_the_prefactor_of_exp(−ΔH/RT)_per_s": 20.3}}, "400 °C": {"log10_of_the_rate_per_s": {"ωB97M-V": -8.4, "PBE0-D3(BJ)": -7.4, "r²SCAN-D4": -5.9, "ωB97M(2)": -9.8, "CCSD(T)": -9.9}, "spread_across_methods_in_powers_of_ten": 4.0, "in_ωB97M-V": {"set_by": "the products' parting", "ΔH_kJ_per_mol": 368, "log10_of_the_prefactor_of_exp(−ΔH/RT)_per_s": 20.1}}}, "species": [{"species": "GeCl3(NSi2H6)", "name": "trichloro(disilylamino)germane", "formula": "H6Cl3GeNSi2", "spin": "singlet", "starts_relaxed": {"by the learned potential": 16, "by DFT, until clearly higher": 1}, "in_PBE0-D3(BJ)": {"bonds_to_the_centre": [{"ligand": "Cl", "count": 3, "distances_Å": {"Ge–Cl": 2.125}, "bond_order": 0.88, "relaxed_force_constant_N_per_m": 262, "ligand's_intrinsic_charge_e": -0.27}, {"ligand": "NSi2H6", "count": 1, "distances_Å": {"Ge–N": 1.796}, "bond_order": 0.88, "relaxed_force_constant_N_per_m": 381, "ligand's_intrinsic_charge_e": -0.28}], "angles_degrees": {"Cl–Ge–Cl": [107, 109], "Cl–Ge–N": [109, 112]}, "centre's_charge_e": {"intrinsic": 1.12, "Bader": 2.05}, "dipole_moment_D": 1.61, "highest_filled_level_eV": -8.25, "orbital_gap_eV": 6.41, "zero_point_energy_kJ_per_mol": 161.5, "entropy_at_298_K_J_per_mol_K": 454, "strongest_harmonic_infrared_bands_[cm⁻¹,km/mol]": [[443, 142], [923, 625], [956, 578], [2229, 203], [2239, 259]], "atoms_Å": "Ge 0.000 0.000 0.000; Cl 1.727 -0.978 0.761; Cl -0.282 -0.590 -2.022; Cl -1.697 -0.662 1.094; Si -1.033 2.848 -0.400; N 0.235 1.775 0.148; Si 1.694 2.457 0.827; H -0.523 3.738 -1.472; H -2.132 2.001 -0.922; H -1.524 3.680 0.725; H 2.888 2.092 0.030; H 1.481 3.926 0.766; H 1.889 2.038 2.234"}}, {"species": "GeCl3", "name": "germanium trichloride", "formula": "Cl3Ge", "spin": "doublet", "⟨S²⟩_in_ωB97M-V": 0.754, "starts_relaxed": {"by the learned potential": 16, "by DFT, until clearly higher": 3}, "in_PBE0-D3(BJ)": {"bonds_to_the_centre": [{"ligand": "Cl", "count": 3, "distances_Å": {"Ge–Cl": 2.149}, "bond_order": 0.96, "relaxed_force_constant_N_per_m": 230, "ligand's_intrinsic_charge_e": -0.26}], "angles_degrees": {"Cl–Ge–Cl": [109]}, "centre's_charge_e": {"intrinsic": 0.78, "Bader": 1.49}, "centre's_intrinsic_spin_population": 0.59, "dipole_moment_D": 1.15, "highest_filled_level_eV": -7.64, "orbital_gap_eV": 2.95, "zero_point_energy_kJ_per_mol": 9.8, "entropy_at_298_K_J_per_mol_K": 336, "strongest_harmonic_infrared_bands_[cm⁻¹,km/mol]": [[128, 3], [162, 4], [379, 9], [418, 183]], "atoms_Å": "Ge 0.000 0.000 0.000; Cl 1.586 -1.138 -0.899; Cl 0.638 2.044 0.179; Cl -0.378 -0.783 1.965"}}, {"species": "NSi2H6", "name": "disilylaminyl radical", "formula": "H6NSi2", "smiles": "[SiH3][N][SiH3]", "spin": "doublet", "⟨S²⟩_in_ωB97M-V": 0.754}], "run_times": ["search over shapes, conformers and spins, with the learned potential OrbMol-v2, 3 runs (4 to 13 atoms): 14 to 45 s each on 4 vCPUs (AMD EPYC).", "PBE0-D3(BJ) relaxations and vibrations, in the DFT code (13 atoms): 243 s on 8 vCPUs (AMD EPYC).", "single points in four functionals, with PBE0's charges and bond orders, in the DFT code (13 atoms): 95 s on 8 vCPUs (AMD EPYC).", "PBE0-D3(BJ) relaxations and vibrations, in the DFT code, 2 runs (4 to 9 atoms): 34 to 241 s each on 4 vCPUs (AMD EPYC).", "single points in four functionals, with PBE0's charges and bond orders, in the DFT code, 2 runs (4 to 9 atoms): 33 to 41 s each on 4 vCPUs (AMD EPYC).", "CCSD(T) in a triple-zeta basis, and MP2 in a quadruple-zeta one, in the DFT code (13 atoms): 203 s on 16 vCPUs (AMD EPYC).", "CCSD(T) in a triple-zeta basis, and MP2 in a quadruple-zeta one, in the DFT code, 2 runs (4 to 9 atoms): 48 to 49 s each on 8 vCPUs (AMD EPYC).", "PBE0-D3(BJ) single points of the two unrelaxed fragments, in the DFT code (4 atoms): 11 s on 4 vCPUs (AMD EPYC)."]}